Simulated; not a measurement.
{"material": "amorphous Al₂O₃", "defect": "interstitial Fe", "method": "These results are calculated by density functional theory, in the hybrid HSE06 unless a key names another functional. The film is modelled by 6 periodic cells, with no surface, which were chosen from 8 for a low energy and a wide gap. First the learned potential PET-MAD-S 1.6 quenched them from the melt at about 60 K/ps, with springs to keep hot anions from pairing. r²SCAN then aged each by keeping whichever of over 100 local disturbances lowered it, and r²SCAN+rVV10 relaxed it to zero stress. Plain r²SCAN then relaxed its atoms once more. Each site is a random hollow of a cell. The film only relaxes about the defect, and isn't melted or annealed with it, so an impurity that was there during growth may be bonded otherwise. The search can move the defect by a bond or more, and to another place at each charge. Our plane-wave PAW DFT code relaxed each charge at fixed volume and spin, first in r²SCAN (500 eV) from distorted starts and from the neighbouring charges' structures, and then in HSE06 (450 eV) from the best of those, at the k-point (¼, ¼, ¼), with Γ too for the band edges. Spin–orbit coupling and zero-point motion are left out. Charged cells have Kumagai and Oba's correction, and vertical levels that of Gake et al., both in our own code, with the film's dielectric constants from perturbation theory in r²SCAN, at Γ in one to three of its cells.", "known_error": "In our tests, mostly on vacancies, H and main-group guests in oxides and nitrides, a site's thermodynamic level in HSE06 moved by 0.05 eV in VASP at the same structures (root mean square), by 0.2 in a cell four times as large, and by 0.2 with 60% more starts, which moved a mean of six sites by 0.1. Most hardly moved, and a few by 1 eV or more. Those starts moved HSE06's vertical levels by 0.4 eV, and formation energies in both HSE06 and r²SCAN by 0.2, apart from two sites in Si₃N₄. Where we compared them, HSE06's gaps of such cells lay from about 1.5 eV under measured ones (SiO₂ and AlN) to about 1 over (Nb₂O₅), so whether a level near an edge is in a real film's gap isn't settled.", "check_against_measurements": "In HSE06, eleven vertical levels in amorphous oxides were 0.9 eV from measured absorption, photoemission and detrapping energies (root mean square), which misses our bar of 0.6, though an absorption also has the attraction that these leave out. The error in a change was 1.2 eV, against 2.1 for predicting none. HSE06's thermodynamic levels in two silicate glasses failed against redox potentials in melts: under 80% of pairs were in order, and changes were worse than predicting none. A melt compensates each charge and these cells don't, and the errors follow the defect's charge, by about 1 eV for each unit.", "definitions": "A level is the Fermi level at which two relaxed charges are equal in energy, whatever barrier lies between them. A vertical level keeps the atoms of its first charge, and has no attraction between electron and hole. Each method's edges are its own highest filled and lowest empty levels of the same cell with nothing added. They can be tail states, and they and the film's own traps can lie on the miscoordinated atoms that a fast quench leaves. U is the level at which a charge gains an electron less that at which it loses one. It is given only at sites where every carrier is on or beside the defect, and the spin on the Fe changes in both steps with no bond between anions made or broken, so its mean needn't be the difference of the mean levels. A carrier counts as spread if under about half of it lies in a sphere of 15 atoms' volume. So small a cell can't hold a shallow, hydrogen-like state. A state with no unpaired electron is spin-restricted. Each method has its own state of each charge, which is the lowest that it found, except that one with a spread carrier has to be 0.7 eV lower to count, and one with a carrier trapped elsewhere 0.5 eV. Charges that weren't tried can be lower, as the film itself can trap further carriers. A bond is any contact within 0.45 Å of the covalent radii's sum that no third atom bridges at over 80°. Formation energies have the Fermi level at the method's own valence edge, and exchange atoms with bcc Fe. They leave out what the glass itself gained, where undoing the defect shows a gain. If the Fe held all the change, its formal valence would be the charge. An atom's spin or share is that in its Voronoi cell.", "charges_tried": ["+3", "+2", "+1", "0"], "charges_left_out_as_too_large_for_the_cell": ["+4"], "site": "1 of 6", "place_angstrom": [10.01, 4.51, 2.92], "the_host_cells_atoms_by_number_of_bonds_in_r2scan": {"Al": {"4": 16, "5": 25, "6": 3}, "O": {"3": 57, "4": 9}}, "structure_before_relaxing_made_from_the_r2scan_host": {"lattice_angstrom": [[10.449, 0.259, -0.019], [0.262, 10.756, 0.165], [-0.018, 0.166, 10.526]], "positions_angstrom": {"Al1": [6.58, 10.98, 6.12], "Al2": [1.52, 3.31, 2.31], "Al3": [10.37, 10.93, 10.51], "Al4": [8.77, 9.14, 6.63], "Al5": [0.96, 8.06, 4.69], "Al6": [7.98, 6.15, 5.68], "Al7": [7.41, 5.79, 0.95], "Al8": [1.61, 1.05, 4.25], "Al9": [8.69, 9.91, 3.99], "Al10": [6.87, 8.11, 9.58], "Al11": [3.22, 6.97, 6.41], "Al12": [0.59, 3.12, 9.96], "Al13": [7.49, 10.69, 8.89], "Al14": [1.97, 8.17, 0.34], "Al15": [7.81, 3.78, 6.49], "Al16": [9.69, 1.61, 2.25], "Al17": [3.84, 7.44, 8.91], "Al18": [6.01, 8.2, 6.85], "Al19": [8.77, 5.45, 8.91], "Al20": [4.64, 2.1, 4.0], "Al21": [2.36, 0.94, 8.54], "Al22": [9.95, 7.95, 9.27], "Al23": [9.3, 7.01, 3.03], "Al24": [0.28, 5.63, 0.72], "Al25": [6.92, 1.86, 1.5], "Al26": [3.53, 3.02, 10.41], "Al27": [8.29, 2.46, 8.82], "Al28": [2.07, 0.73, 1.0], "Al29": [0.48, 2.52, 6.94], "Al30": [1.43, 8.69, 7.69], "Al31": [2.34, 6.33, 3.1], "Al32": [4.79, 7.46, 1.51], "Al33": [3.37, 9.71, 3.6], "Al34": [5.03, 2.28, 7.23], "Al35": [3.55, 10.23, 6.75], "Al36": [7.92, 4.07, 3.42], "Al37": [2.69, 4.0, 5.0], "Al38": [4.94, 5.2, 5.42], "Al39": [5.03, 4.35, 2.28], "Al40": [3.0, 4.25, 7.91], "Al41": [9.11, 1.53, 5.36], "Al42": [6.05, 3.78, 9.64], "Al43": [5.94, 10.16, 3.1], "Al44": [8.3, 9.64, 1.15], "O45": [1.94, 4.58, 3.37], "O46": [7.37, 9.26, 7.85], "O47": [2.87, 2.28, 4.47], "O48": [5.61, 1.81, 5.51], "O49": [8.24, 3.07, 4.85], "O50": [7.26, 5.09, 9.97], "O51": [0.45, 1.38, 5.6], "O52": [5.01, 6.96, 5.99], "O53": [10.07, 8.86, 7.75], "O54": [2.48, 8.13, 3.67], "O55": [6.75, 4.95, 2.36], "O56": [8.8, 0.74, 9.12], "O57": [8.7, 5.3, 7.07], "O58": [3.09, 5.77, 5.11], "O59": [8.58, 5.74, 4.06], "O60": [0.42, 1.44, 0.49], "O61": [3.13, 1.2, 10.1], "O62": [4.38, 0.35, 3.52], "O63": [6.9, 3.4, 7.97], "O64": [2.2, 10.81, 2.81], "O65": [1.96, 10.34, 7.85], "O66": [0.55, 2.14, 3.14], "O67": [9.4, 3.76, 9.33], "O68": [7.03, 10.84, 1.94], "O69": [7.63, 7.79, 6.01], "O70": [8.44, 10.92, 6.26], "O71": [6.68, 4.94, 5.61], "O72": [0.93, 1.95, 8.52], "O73": [2.21, 3.86, 9.5], "O74": [0.57, 3.97, 1.0], "O75": [9.1, 6.2, 1.45], "O76": [1.55, 7.63, 6.25], "O77": [3.39, 8.48, 7.52], "O78": [3.28, 6.01, 8.01], "O79": [5.64, 2.51, 2.51], "O80": [9.16, 0.23, 1.28], "O81": [1.66, 3.81, 6.61], "O82": [7.11, 9.7, 10.31], "O83": [8.29, 7.22, 9.16], "O84": [4.59, 4.06, 4.02], "O85": [6.38, 7.2, 0.72], "O86": [4.09, 6.06, 2.31], "O87": [1.51, 6.75, 1.33], "O88": [4.86, 3.98, 0.5], "O89": [5.26, 9.76, 6.36], "O90": [4.51, 3.19, 8.81], "O91": [9.11, 2.58, 7.05], "O92": [0.46, 6.75, 3.66], "O93": [5.56, 7.6, 8.55], "O94": [9.7, 9.16, 10.57], "O95": [8.35, 2.8, 2.16], "O96": [4.81, 8.87, 2.59], "O97": [3.57, 1.15, 7.28], "O98": [8.56, 8.64, 2.68], "O99": [4.19, 3.9, 6.51], "O100": [6.98, 2.36, 10.28], "O101": [3.71, 7.99, 10.61], "O102": [1.62, 10.07, 10.91], "O103": [6.21, 0.95, 7.76], "O104": [2.65, 10.26, 5.2], "O105": [9.19, 0.72, 3.74], "O106": [2.79, 2.45, 1.48], "O107": [7.01, 10.05, 4.48], "O108": [9.82, 9.03, 5.05], "O109": [10.35, 6.18, 9.54], "O110": [1.44, 7.9, 9.27], "Fe111": [10.01, 4.51, 2.92]}}, "gap_in_hse06_ev": 5.67, "gap_in_r2scan_ev": 4.57, "levels": [{"charges": "+3/+2", "above_valence_edge_in_hse06_ev": 1.07, "below_conduction_edge_in_hse06_ev": 4.6, "above_valence_edge_in_r2scan_ev": 0.61}, {"charges": "+2/+1", "above_valence_edge_in_hse06_ev": 4.26, "below_conduction_edge_in_hse06_ev": 1.42, "above_valence_edge_in_r2scan_ev": 3.14}, {"charges": "+1/0", "above_valence_edge_in_hse06_ev": 4.76, "below_conduction_edge_in_hse06_ev": 0.92, "above_valence_edge_in_r2scan_ev": 3.9}], "vertical_levels": [{"from_charge": "+3", "to_charge": "+2", "above_valence_edge_in_hse06_ev": 2.33, "below_conduction_edge_in_hse06_ev": 3.35}, {"from_charge": "+2", "to_charge": "+3", "above_valence_edge_in_hse06_ev": -0.29, "below_conduction_edge_in_hse06_ev": 5.96, "notes_on_hse06": ["Here it lies within the valence band."]}, {"from_charge": "+2", "to_charge": "+1", "above_valence_edge_in_hse06_ev": 5.56, "below_conduction_edge_in_hse06_ev": 0.11}, {"from_charge": "+1", "to_charge": "+2", "above_valence_edge_in_hse06_ev": 3.06, "below_conduction_edge_in_hse06_ev": 2.61}, {"from_charge": "0", "to_charge": "+1", "above_valence_edge_in_hse06_ev": 2.83, "below_conduction_edge_in_hse06_ev": 2.84}], "u_by_charge_in_hse06_ev": {"+2": 3.19, "+1": 0.5}, "states_in_hse06": [{"charge": "+3", "unpaired_electrons": 5, "carriers": "on or beside the defect", "lowest_of_the_charges_tried_at_fermi_levels": "below 1.07 eV", "formation_energy_in_r2scan_ev": -3.96, "correction_included_in_hse06_ev": 2.45, "bonds_of_the_added_Fe": "O at 1.90, O at 2.01, O at 2.03, O at 2.15, O at 2.23 Å", "atoms_with_most_spin": [{"atom": "Fe111", "spin": 4.3}, {"atom": "O81", "spin": 0.18, "from_the_added_atom_angstrom": 1.9, "bonds": "Al at 1.81, Fe at 1.90, Al at 1.94 Å"}, {"atom": "O59", "spin": 0.15, "from_the_added_atom_angstrom": 2.0, "bonds": "Al at 1.73, Al at 1.76, Fe at 2.01 Å"}, {"atom": "O92", "spin": 0.13, "from_the_added_atom_angstrom": 2.0, "bonds": "Al at 1.80, Al at 1.90, Al at 1.97, Fe at 2.03 Å"}], "unpaired_electrons_tried_in_either_method": [1, 3, 5], "starts": {"HSE06": 2, "r²SCAN": 14}, "largest_force_ev_per_angstrom": 0.029, "relaxed_positions_of_atoms_that_moved_over_0.15_angstrom": {"Al5": [1.16, 8.36, 4.76], "Al6": [7.78, 6.27, 5.79], "Al7": [7.47, 5.77, 1.21], "Al10": [6.67, 8.04, 9.72], "Al12": [0.69, 3.19, 9.87], "Al17": [3.61, 7.62, 8.96], "Al18": [5.92, 8.31, 6.9], "Al19": [8.65, 5.36, 8.93], "Al22": [9.59, 7.94, 9.27], "Al23": [9.44, 7.16, 3.16], "Al25": [7.06, 1.6, 1.38], "Al29": [0.42, 2.62, 6.74], "Al34": [4.91, 2.19, 7.18], "Al36": [7.38, 3.4, 3.27], "Al39": [4.97, 4.51, 2.31], "Al40": [3.41, 4.36, 8.19], "Al42": [6.22, 3.75, 9.75], "O46": [7.28, 9.54, 7.69], "O50": [7.37, 5.04, 10.26], "O55": [6.73, 4.93, 2.57], "O57": [8.91, 5.42, 6.94], "O59": [8.92, 6.13, 4.49], "O60": [0.45, 1.45, 0.34], "O63": [7.21, 3.76, 8.13], "O68": [6.97, 10.67, 1.9], "O69": [7.54, 7.9, 6.1], "O70": [8.51, 10.97, 6.14], "O72": [1.1, 2.24, 8.28], "O73": [2.39, 3.91, 9.55], "O75": [9.13, 6.24, 1.67], "O76": [1.38, 7.36, 6.28], "O77": [3.23, 8.48, 7.33], "O79": [6.0, 2.34, 2.75], "O80": [9.03, 0.32, 1.11], "O81": [1.07, 4.12, 5.96], "O83": [8.0, 7.18, 9.0], "O87": [1.41, 6.82, 1.42], "O88": [4.97, 3.81, 0.63], "O90": [4.7, 3.22, 8.82], "O92": [0.62, 6.75, 3.92], "O93": [5.36, 7.89, 8.61], "O95": [8.36, 2.71, 1.98], "O98": [8.71, 8.72, 2.72], "O99": [3.98, 3.86, 6.53], "O100": [7.02, 2.2, 10.19], "O103": [6.29, 1.16, 7.75], "O104": [2.41, 10.08, 5.14], "O109": [10.15, 6.3, 9.6], "O110": [1.73, 7.83, 9.25], "Fe111": [10.59, 6.0, 5.59]}}, {"charge": "+2", "unpaired_electrons": 4, "carriers": "on or beside the defect", "lowest_of_the_charges_tried_at_fermi_levels": "above 1.07 eV and below 4.26 eV", "formation_energy_in_r2scan_ev": -3.35, "correction_included_in_hse06_ev": 1.2, "bonds_of_the_added_Fe": "O at 1.95, O at 2.07, O at 2.13, O at 2.41 Å", "atoms_with_most_spin": [{"atom": "Fe111", "spin": 3.73}], "unpaired_electrons_tried_in_either_method": [0, 2, 4], "starts": {"HSE06": 2, "r²SCAN": 17}, "largest_force_ev_per_angstrom": 0.017, "relaxed_positions_of_atoms_that_moved_over_0.15_angstrom": {"Al5": [1.08, 8.24, 4.72], "Al6": [7.77, 6.24, 5.78], "Al7": [7.46, 5.74, 1.14], "Al10": [6.72, 8.04, 9.7], "Al17": [3.64, 7.6, 8.95], "Al22": [9.68, 7.94, 9.27], "Al23": [9.36, 7.1, 3.14], "Al25": [7.05, 1.62, 1.41], "Al29": [0.44, 2.55, 6.78], "Al36": [7.39, 3.42, 3.29], "Al39": [4.96, 4.51, 2.3], "Al40": [3.36, 4.35, 8.16], "Al42": [6.19, 3.71, 9.73], "O46": [7.32, 9.45, 7.76], "O50": [7.33, 5.03, 10.17], "O55": [6.73, 4.92, 2.52], "O59": [8.81, 6.07, 4.42], "O63": [7.08, 3.56, 8.07], "O68": [6.99, 10.68, 1.92], "O69": [7.54, 7.88, 6.11], "O72": [1.05, 2.15, 8.36], "O75": [9.12, 6.23, 1.61], "O76": [1.46, 7.47, 6.26], "O77": [3.31, 8.5, 7.37], "O79": [6.01, 2.36, 2.76], "O80": [9.06, 0.29, 1.15], "O81": [1.19, 4.0, 6.07], "O83": [8.09, 7.19, 9.06], "O88": [4.95, 3.81, 0.63], "O92": [0.56, 6.75, 3.82], "O93": [5.4, 7.81, 8.62], "O95": [8.37, 2.71, 1.99], "O99": [4.01, 3.85, 6.54], "O100": [7.0, 2.19, 10.22], "O104": [2.52, 10.17, 5.15], "O109": [10.22, 6.27, 9.58], "O110": [1.72, 7.84, 9.23], "Fe111": [10.57, 5.78, 5.47]}}, {"charge": "+1", "unpaired_electrons": 3, "carriers": "on or beside the defect", "lowest_of_the_charges_tried_at_fermi_levels": "above 4.26 eV and below 4.76 eV", "formation_energy_in_r2scan_ev": -0.2, "correction_included_in_hse06_ev": 0.37, "bonds_of_the_added_Fe": "O at 1.94, O at 2.05, O at 2.22 Å", "atoms_with_most_spin": [{"atom": "Fe111", "spin": 3.01}], "other_minima": [{"uncorrected_energy_over_this_in_hse06_ev": 0.36, "unpaired_electrons": 3}, {"uncorrected_energy_over_this_in_hse06_ev": 0.6, "unpaired_electrons": 5}], "unpaired_electrons_tried_in_either_method": [1, 3, 5], "starts": {"HSE06": 4, "r²SCAN": 21}, "largest_force_ev_per_angstrom": 0.013, "relaxed_positions_of_atoms_that_moved_over_0.15_angstrom": {"Al25": [7.03, 1.68, 1.41], "Al29": [0.42, 2.54, 6.78], "Al36": [7.4, 3.48, 3.3], "Al39": [4.97, 4.55, 2.29], "Al40": [3.31, 4.35, 8.14], "O45": [2.03, 4.61, 3.25], "O49": [8.09, 2.96, 4.82], "O59": [8.7, 6.0, 4.28], "O72": [1.05, 2.16, 8.35], "O79": [6.0, 2.42, 2.75], "O81": [1.24, 3.94, 6.1], "O88": [4.92, 3.85, 0.62], "O95": [8.38, 2.71, 2.03], "Fe111": [10.45, 5.3, 5.07]}}, {"charge": "0", "unpaired_electrons": 4, "carriers": "on or beside the defect", "lowest_of_the_charges_tried_at_fermi_levels": "above 4.76 eV", "formation_energy_in_r2scan_ev": 3.69, "bonds_of_the_added_Fe": "O at 2.06, O at 2.29, O at 2.36, Al at 2.58 Å", "atoms_with_most_spin": [{"atom": "Fe111", "spin": 3.65}], "other_minima": [{"uncorrected_energy_over_this_in_hse06_ev": 0.44, "unpaired_electrons": 2}], "unpaired_electrons_tried_in_either_method": [0, 2, 4], "starts": {"HSE06": 2, "r²SCAN": 21}, "largest_force_ev_per_angstrom": 0.031, "relaxed_positions_of_atoms_that_moved_over_0.15_angstrom": {"Al25": [7.15, 1.61, 1.42], "Al31": [2.3, 6.48, 2.88], "Al32": [4.84, 7.67, 1.44], "Al36": [7.26, 3.47, 3.29], "Al37": [2.07, 4.09, 5.06], "Al38": [4.88, 5.06, 5.48], "Al39": [4.93, 4.7, 2.27], "Al40": [3.13, 4.21, 8.01], "Al43": [5.86, 10.29, 3.11], "O45": [2.2, 4.72, 3.09], "O47": [2.82, 2.47, 4.49], "O58": [3.07, 5.55, 5.27], "O59": [8.73, 5.95, 4.23], "O62": [4.27, 0.47, 3.5], "O66": [0.52, 2.3, 3.17], "O68": [6.93, 10.69, 1.85], "O79": [6.06, 2.24, 2.77], "O80": [8.98, 0.34, 1.19], "O81": [1.78, 3.73, 6.88], "O84": [4.86, 4.05, 3.92], "O86": [4.12, 6.3, 2.26], "O88": [4.88, 3.89, 0.67], "O90": [4.59, 3.09, 8.97], "O96": [4.73, 9.02, 2.57], "O99": [4.41, 3.88, 6.73], "Fe111": [10.04, 4.36, 4.36]}}]}